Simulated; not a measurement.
{"step": "Ir(CH2CHCH2)(CO)3* + O* → Ir(CO)3* + CH2CH(CH2)O*", "face": "Ir(111)", "about": "Part of a network of reactions for the thermal atomic layer deposition of Ir on itself. The slab was cut from the crystal at rev-vdW-DF2's lattice (a = 3.859 Å), and is 11.1 Å thick, with its lowest 67% of atoms held. In rev-vdW-DF2's tests of this slab with Cl, CO and an adatom, a finer k-mesh than the energies' moved an energy of adsorption by up to 0.02 eV (1.0%), a wider cell (where the site was the same) by 0.05 eV (2.3%), and more held layers by 0.06 eV (2.9%), where the percentages are of those energies' mean size.", "method": "Plane-wave PAW DFT in our DFT code. rev-vdW-DF2 made the structures and vibrations, from starts that learned potentials proposed, and r²SCAN+rVV10, optB88-vdW and RPBE are single points on those structures. optB88-vdW is close kin to rev-vdW-DF2, so their agreement shows little, and RPBE has no dispersion, so it binds large fragments too weakly. A star marks what is adsorbed. Each fragment is alone in its cell on a clean face, where a film that grows is crowded and rough. Energies are electronic, with no zero-point energy unless they say so. The slab is Ir150, with its lowest 100 atoms held, in a cell of 1.61 nm² by 30 Å, with a dipole correction. Its k-mesh is 2×2 shifted for structures and 3×3 shifted for energies, which are extrapolated from a Gaussian smearing of 0.2 eV. Each energy had a search for lower electronic states. rev-vdW-DF2's also tested for a magnet, and the other methods have spin only where it found one. Wavenumbers are with the slab held still, so by the reduced mass the stretch of a bond to one of its atoms is too low, by up to about half where that atom is much the lighter. Reactants and products are each at their lowest found, and apart, from runs that aren't among those timed here. For a metal complex that any cycle doses, a whole silane, H2, O2, O3 and N2O, that is only among the forms in which it lands from the gas. Atoms count as bonded within 1.22 times the sum of their covalent radii plus 0.1 Å, and hollows of different stacking aren't told apart.", "search": "The learned potential PET-MAD began 64 scans, and refined the lowest. Another learned potential climbed from 32 copies of the lowest tops. A second search began from a low pose of Ir(CH2CHCH2)(CO)3* that DFT had relaxed. DFT tried 3 of the lowest paths, and a lower one may exist. Moves between sites and conformers are taken to be faster than the step. One calculator jumped between all these structures, which is the likely cause of any warning on its trajectory's energy.", "known_errors": ["Against 15 barriers of small molecules on Ru, Rh, Ir and NiAl, derived from measurements (three are those of functionals that match molecular beams, one of them RPBE), the mean absolute error was 0.41 eV (46% of the mean size) in rev-vdW-DF2, 0.50 (55%) in r²SCAN+rVV10, 0.35 (39%) in optB88-vdW and 0.16 (18%) in RPBE. On average rev-vdW-DF2 put the 7 from the gas 0.56 eV (77%) too low, the 5 splittings on the surface 0.29 eV (31%) too low and the 3 recombinations 0.28 eV (22%) too high. In rev-vdW-DF2, 29 differences between them of over 0.2 eV (0.87 on average) were 58% off, and 86% had the right sign. So rev-vdW-DF2 missed our pass mark (0.2 eV and 25%, with differences under 50% off and 85% right in sign). RPBE met it. Trends between faces are barely tested. No measured case had a halogen, a precursor or a large ligand, or was on Mo or a silicide.", "In all 26 whole reactions that were checked against tabulated enthalpies (of metal halides, carbonyls and RuO₄), all four methods put the way from the gaseous precursor to the film too far uphill, by a mean 1.6 to 1.9 eV a molecule (47% to 57% of the mean size). Their spread doesn't show this error, and how it's shared among the steps is unknown.", "A random 162 steps were searched again on PET-MAD alone, about three times as hard and from another seed. In rev-vdW-DF2 its top was over 0.1 eV lower (about 14% of a typical barrier) in 24, and that much higher in 11. Only 10 of the lower ones were converged saddles that lead to the products, and those were at most 0.5 eV lower.", "As a test of the program alone, VASP made r²SCAN+rVV10 single points on the same structures for 1099 steps of smaller fragments without spin. Its barriers differed from our DFT code's by a mean 0.004 eV (0.6% of their mean size), and by at most 0.03."], "outcome": "The top is a saddle that was converged on DFT's forces, with a negative curvature along its mode. DFT relaxations from its two sides gave the structures before and after it. Those could stop at 0.05 eV/Å, so either may be a shelf and no true minimum. It's the highest point of a path of several stages, not all of which DFT followed.", "top_above_the_reactants_eV": {"rev-vdW-DF2": 2.61, "r²SCAN+rVV10": 2.74, "optB88-vdW": 2.63, "RPBE": 2.79, "range": "0.18 eV, 7% of their mean size (0.13 eV without RPBE)"}, "reaction_energy_eV": {"rev-vdW-DF2": -0.04, "r²SCAN+rVV10": 0.04, "optB88-vdW": -0.14, "RPBE": -0.35, "range": "0.39 eV, 274% of their mean size (0.18 eV without RPBE)", "signs": "differ"}, "rates": {"about": "By transition-state theory, at kT/h over the highest in free energy of the top and the two sides, with no tunnelling, diffusion or count of equivalent paths. Where two fragments meet, a constant is per site, and is to be multiplied by both coverages. The adsorbate's atoms vibrate harmonically on a rigid slab, with imaginary modes and those under 50 cm⁻¹ raised to that, which understates the entropy of what is loosely bound.", "°C": [200, 300, 400], "forward": {"rev-vdW-DF2_zero_point_change_to_the_top_eV": -0.12, "rev-vdW-DF2_prefactor_over_the_top_at_300_°C_per_s": "6.9e+12", "log10_rate_constant_per_s": {"rev-vdW-DF2": [-13.6, -9.0, -5.7], "r²SCAN+rVV10": [-15.0, -10.2, -6.7], "optB88-vdW": [-13.8, -9.2, -5.9], "RPBE": [-15.5, -10.6, -7.1], "range": [1.9, 1.6, 1.4], "range_without_RPBE": [1.4, 1.2, 1.0]}}, "backward": {"rev-vdW-DF2_zero_point_change_to_the_top_eV": -0.14, "rev-vdW-DF2_prefactor_over_the_top_at_300_°C_per_s": "1.2e+12", "log10_rate_constant_per_s": {"rev-vdW-DF2": [-14.6, -9.9, -6.6], "r²SCAN+rVV10": [-15.1, -10.3, -7.0], "optB88-vdW": [-15.9, -11.0, -7.5], "RPBE": [-19.8, -14.2, -10.3], "range": [5.2, 4.3, 3.7], "range_without_RPBE": [1.3, 1.1, 0.9]}}}, "in_rev-vdW-DF2": {"apart": {"Ir(CH2CHCH2)(CO)3*": "Ir to 3 Ir; C to 1 Ir (×2); C to 3 Ir", "O*": "O to 3 Ir", "Ir(CO)3*": "Ir to 3 Ir; C to 1 Ir", "CH2CH(CH2)O*": "C to 1 Ir (×2); O to 1 Ir"}, "along_the_path": {"before": {"eV_against_the_top_on_the_structures_mesh": -1.79, "parting_Ir1–C5_Å": 2.11, "forming_C5–O16_Å": 3.81, "bonded": "Ir to 3 Ir; C to 1 Ir (×4); O to 3 Ir"}, "top": {"eV_against_the_top_on_the_structures_mesh": 0.0, "parting_Ir1–C5_Å": 2.47, "forming_C5–O16_Å": 2.18, "bonded": "Ir to 3 Ir; C to 1 Ir (×4); O to 1 Ir"}, "after": {"eV_against_the_top_on_the_structures_mesh": -1.5, "parting_Ir1–C5_Å": 3.17, "forming_C5–O16_Å": 1.41, "bonded": "Ir to 3 Ir; C to 1 Ir (×4); O to 1 Ir"}}, "at_the_top": {"bonds_to_the_slab_Å": {"Ir1–Ir(s)": [2.77, 2.93, 3.03], "C2–Ir(s)": [2.11], "C7–Ir(s)": [2.07], "C10–Ir(s)": [1.95], "C14–Ir(s)": [2.0], "O16–Ir(s)": [1.82]}, "own_bonds_Å": {"Ir1–C5": 2.47, "C2–C5": 1.49, "Ir1–C7": 2.25, "C5–C7": 1.47, "Ir1–H9": 1.83, "C7–H9": 1.23, "Ir1–C10": 2.18, "C10–O11": 1.18, "Ir1–C12": 1.86, "C12–O13": 1.15, "Ir1–C14": 1.98, "C14–O15": 1.22}, "bader_charge_e": -0.92, "bader_charges_e": {"Ir1": 0.53, "C2": -0.1, "C5": 0.02, "C7": -0.19, "C10": 0.84, "O11": -1.08, "C12": 0.97, "O13": -1.09, "C14": 0.66, "O15": -1.07, "O16": -0.67}, "work_function_eV": {"clean": 5.75, "with_it": 5.51}, "d_band_centre_of_the_bonded_atoms_when_clean_eV": -2.13, "largest_move_of_a_slab_atom_Å": 0.26, "wavenumbers_cm-1": "424i 50 55 57 70 74 111 132 142 209 209 224 239 313 336 393 415 422 425 444 448 489 507 510 516 612 632 635 646 694 804 858 911 1031 1049 1126 1149 1309 1367 1524 1567 1812 1842 2022 2864 2898 2934 2997", "structure_Å": "Ir1 0.00 0.00 2.53; C2 -2.40 -1.92 2.17; H3 -2.82 -1.00 2.62; H4 -3.08 -2.73 2.48; C5 -1.06 -2.22 2.77; H6 -1.08 -2.50 3.83; C7 0.28 -2.20 2.14; H8 0.88 -3.09 2.42; H9 1.04 -1.49 2.80; C10 1.96 0.88 2.16; O11 2.69 1.25 3.00; C12 -0.13 0.38 4.35; O13 -0.24 0.66 5.46; C14 -1.20 1.45 1.92; O15 -1.88 2.40 2.27; O16 -1.21 -4.24 1.95; Ir(s) 0.29 -1.80 0.11; Ir(s) -1.14 0.64 0.09; Ir(s) 1.71 0.63 0.24; Ir(s) -2.49 -1.77 0.07; Ir(s) -1.11 -4.18 0.13"}}, "notes": ["Whatever has over nine atoms other than H is in a wider cell than the rest. Each energy is taken against its own cell's clean slab."], "doubts": ["Some of these results are doubtful; see the notes after them."], "notes_on_the_results": {"doubts": ["Ir(CH2CHCH2)(CO)3* has a ligand that touches its Ir only by another atom than the usual C, which is 2.81 Å away.", "Ir(CH2CHCH2)(CO)3* is 0.35 eV higher in rev-vdW-DF2 in the lowest pose found with no bond past the usual limit."]}, "run_times": ["a search for a fragment's poses with the learned potential PET-MAD (165 atoms): 4,742 s on 16 vCPUs (AMD EPYC).", "a search for a step's saddles with the learned potential PET-MAD, 2 runs (166 atoms): 6,500 to 10,010 s each on 16 vCPUs (AMD EPYC).", "rev-vdW-DF2 search for a saddle and its ends in our DFT code, with the learned potential PET-MAD choosing the steps, 2 runs (166 atoms): 2,401 to 3,132 s each on 16 vCPUs (AMD EPYC).", "rev-vdW-DF2 relaxation of a slab in our DFT code (150 atoms): 177 s on 16 vCPUs (AMD EPYC).", "a run of our DFT code that needed more memory, 2 runs (150 to 166 atoms): 260 to 276 s each on 16 vCPUs (AMD EPYC).", "rev-vdW-DF2 single point on a slab in our DFT code, with a search for lower electronic states, 2 runs (150 to 166 atoms): 951 to 962 s each on 32 vCPUs (AMD EPYC).", "r²SCAN+rVV10 single point on a slab in our DFT code, with a search for lower electronic states, 2 runs (150 to 166 atoms): 475 to 817 s each on 16 vCPUs (AMD EPYC, Intel Xeon).", "optB88-vdW single point on a slab in our DFT code, with a search for lower electronic states, 2 runs (150 to 166 atoms): 189 to 717 s each on 16 vCPUs (AMD EPYC, Intel Xeon).", "RPBE single point on a slab in our DFT code, with a search for lower electronic states, 2 runs (150 to 166 atoms): 123 to 414 s each on 16 vCPUs (AMD EPYC, Intel Xeon).", "rev-vdW-DF2 single point on a slab in our DFT code, with a search for lower electronic states (150 atoms): 111 s on 16 vCPUs (AMD EPYC).", "searches for saddles and their ends with a learned potential, and not DFT (166 atoms): 23 s on one shared H100.", "rev-vdW-DF2 force constants of an adsorbate by finite differences in our DFT code, 3 runs (166 atoms): 1,615 to 2,004 s each on 16 vCPUs (AMD EPYC)."]}